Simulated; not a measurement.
{"film": "amorphous In–Ga–Zn oxide (In:Ga:Zn = 2:1:3)", "atoms_in_a_cell": {"In": 24, "Ga": 12, "Zn": 36, "O": 90}, "method": "Plane-wave PAW calculations in our DFT code, on periodic amorphous cells of about 72 metal atoms, which a learned potential quenched and r²SCAN relaxed. The other methods are single points there, and the nuclei are at rest. DD-PBE0 has 1/ε∞ of exact exchange, and HISS is a double range-separated hybrid. DD-RSH-CAM has Thomas and Fermi's range here, counting the d shells, which isn't fitted to ε(q) as the published method's is. In the gaps that share is 0.26 and that range 1.29 Å⁻¹, while for ε∞ DD-PBE0's share is 1.11 over r²SCAN's ε∞ of the cell. The structures are from the one k-point (¼, ¼, ¼), and the levels and masses from a 2×2×2 mesh that includes Γ. Permittivities are by perturbation theory, with the field on a shifted 2×2×2 mesh. The middle of the smooth cutoff is at 540 eV, or 510 in the hybrids and 570 in TASK, and the ageing's trials were at 330.", "film's_making": "The film is modelled by 7 cubic, periodic and stoichiometric cells of 162 atoms, with no surface and no hydrogen of their own. A learned potential cooled each from a melt, at 10 K/ps from 1,900 to 700 K, at no pressure. 3 more of this film's cells were dropped for beginning to crystallise. r²SCAN relaxed the cells to zero pressure, though a cube keeps a shear stress of about 1 GPa, and aged them: it put a vacancy (neutral, and +2) or a proton at each O, or a hydride beside each metal atom, relaxed, undid that and relaxed again, and kept any form that was over 0.04 eV lower with no O–O or metal–metal bond. A wider search can still find lower ones. A sputtered or ALD film isn't made so, and its structure may differ.", "definitions": "The gap is from the highest filled level to the lowest empty one. The former is a localised tail state, so it isn't a Tauc gap. An edge's zero is the electrostatic potential within 0.5 Å of the O nuclei, less the free atom's, as a mean. It depends on the PAW datasets, so only changes between films in one method mean anything. Those aren't band offsets, since the zero moves with O's neighbours, as a core level does. The mass is the mean of three at the conduction band's minimum, with no carriers. The ions' part is harmonic and at fixed strain, and one soft mode can raise it greatly, so a film's is its cells' median. A metal atom is bonded to each O within 2.65 Å for In, 2.4 for Ga and 2.5 for Zn. The number of atoms that a state is spread over is the inverse of the sum of their shares' squares. Bragg strength is the mean of the three largest |⟨exp(ik·r)⟩|², and crystal-like atoms are counted by Steinhardt's q₆, each for the more ordered of the cations and the anions. A cell that passed 0.35 or 25% was dropped.", "known_errors": "In one cell of InGaZnO₄, Γ alone gave gaps within 0.05 eV (1.1%) of this mesh's in r²SCAN, TASK, HSE06, PBE0, DD-RSH-CAM and G₀W₀, and finer meshes raised r²SCAN's ε∞ by 0.4%. G₀W₀'s gap there, at Γ, was 21% wider from HSE06 than from r²SCAN. Before any ageing, eight cells of InGaZnO₄ that were three times as large had mean gaps at Γ 11 ± 4% narrower in r²SCAN and 7 ± 2% in HSE06 than eight of this size (with standard errors). So the gap isn't converged in size, probably since a larger cell holds a deeper tail state. In r²SCAN those cells were 1.3 ± 0.8% denser, and their mean bonds 0.1 to 0.2% longer. For ten cells drawn at random across the films, r²SCAN in VASP (at 600 eV, with its own PAW datasets) gave gaps at Γ 1.2 to 2.7% narrower than our DFT code's, and pressures of 0.8 to 1.1 GPa, which our DFT code's stiffnesses turn into 0.8 to 1.2% more volume. With harder datasets, at 750 eV and Γ alone, one of them had −0.6 GPa.", "lab_check": "Against measured films, r²SCAN's densities of InGaZnO₄, In₂O₃ and Ga₂O₃ were 2.3% off and the peaks of six bond lengths 0.9% (root mean squares), within our bars of 5 and 2%. Ten measured gaps, of eight compositions from In:Ga:Zn 1:0:1 to Ga₂O₃, were compared with the nearest of ours. On average HSE06's were 21% too narrow, which misses our bar of 15%, r²SCAN's 56%, TASK's 25% and those of G₀W₀ on r²SCAN 6%, while HISS's were 8% too wide, DD-PBE0's 9% and DD-RSH-CAM's 34%. A measured gap is an extrapolated onset, which leaves out the tail states that set these. HSE06's changes with composition were off by 18% of the measured changes (0.14 eV), within our bar of 50%. With no bar set, for InGaZnO₄ and Ga₂O₃ the root of DD-PBE0's ε∞ was 3 to 5% under the refractive index at 620 to 980 nm, and that ε∞ with the ions' part was 1 and 10% over the static permittivity. The masses and edges weren't checked.", "cell": 3, "structure_in_r²SCAN": {"cube's_side_Å": 12.6884, "positions_Å": ["In 7.433 7.355 8.926", "In 5.370 11.990 5.252", "In 8.830 0.951 1.547", "In 8.902 11.066 3.799", "In 1.275 1.398 10.864", "In 11.880 6.783 4.384", "In 7.102 12.332 11.237", "In 11.116 3.132 3.005", "In 4.237 6.486 6.850", "In 8.909 7.357 11.878", "In 0.623 7.985 1.373", "In 11.935 8.749 10.827", "In 3.225 0.338 8.310", "In 11.716 2.954 9.175", "In 5.995 11.285 1.632", "In 12.602 10.129 4.367", "In 2.991 9.601 6.519", "In 4.287 2.439 6.326", "In 7.917 2.772 10.796", "In 10.533 6.481 8.039", "In 6.066 2.374 0.563", "In 4.893 9.920 9.180", "In 8.225 7.841 5.316", "In 0.447 0.837 1.958", "Ga 3.482 5.480 1.636", "Ga 2.230 7.817 8.899", "Ga 6.190 5.990 0.076", "Ga 1.209 3.611 0.576", "Ga 1.070 10.988 9.566", "Ga 6.354 5.849 3.311", "Ga 5.625 4.561 8.590", "Ga 12.437 8.979 7.451", "Ga 11.145 3.685 5.961", "Ga 0.567 5.779 10.888", "Ga 11.294 11.075 1.812", "Ga 1.379 2.343 6.031", "Zn 0.905 5.634 6.536", "Zn 8.928 1.072 5.452", "Zn 6.631 1.467 3.453", "Zn 9.551 10.370 9.889", "Zn 6.896 3.702 5.683", "Zn 10.208 8.208 2.339", "Zn 11.059 5.470 1.019", "Zn 10.141 10.579 6.534", "Zn 0.639 10.851 12.490", "Zn 2.260 7.237 4.039", "Zn 11.094 12.404 11.490", "Zn 11.012 2.386 12.595", "Zn 12.556 12.671 7.601", "Zn 4.250 3.304 3.460", "Zn 2.891 10.907 1.939", "Zn 10.085 5.002 10.622", "Zn 2.710 9.448 11.527", "Zn 1.420 4.031 3.746", "Zn 5.956 8.841 11.935", "Zn 8.341 4.175 0.961", "Zn 3.905 12.191 11.481", "Zn 2.358 3.947 8.635", "Zn 9.226 5.319 3.809", "Zn 5.064 8.930 4.249", "Zn 2.182 12.434 4.800", "Zn 3.882 8.407 1.454", "Zn 3.400 5.272 11.072", "Zn 3.821 0.714 2.062", "Zn 9.615 0.361 8.717", "Zn 4.775 2.238 10.040", "Zn 8.747 3.478 8.027", "Zn 6.886 1.033 7.868", "Zn 7.504 10.573 7.285", "Zn 7.143 8.400 2.067", "Zn 11.647 0.523 4.766", "Zn 8.887 10.312 0.132", "O 11.436 8.265 8.830", "O 5.620 7.829 0.933", "O 6.893 7.126 11.344", "O 10.877 1.488 1.771", "O 6.952 12.283 6.559", "O 5.366 11.693 10.245", "O 4.971 10.069 5.820", "O 1.820 10.573 5.103", "O 3.702 7.698 5.216", "O 8.631 7.119 7.176", "O 1.691 4.770 11.954", "O 4.158 11.954 0.704", "O 12.138 10.862 10.705", "O 11.480 9.359 5.936", "O 1.181 0.150 9.080", "O 6.118 1.701 11.279", "O 9.514 11.563 1.541", "O 11.958 6.654 6.516", "O 2.522 2.274 7.505", "O 6.866 4.197 12.271", "O 1.121 5.735 4.537", "O 2.560 5.424 7.404", "O 9.184 6.566 9.768", "O 2.578 7.058 2.022", "O 2.193 9.434 0.744", "O 9.731 3.287 9.826", "O 12.260 11.977 3.284", "O 0.643 0.654 5.825", "O 12.085 9.629 0.816", "O 7.457 2.620 2.118", "O 9.235 11.771 11.294", "O 12.075 3.832 0.762", "O 4.177 4.093 9.682", "O 12.665 7.185 12.006", "O 9.663 5.522 12.391", "O 10.121 12.141 5.383", "O 0.621 8.318 3.611", "O 9.063 2.349 12.525", "O 3.856 8.280 8.093", "O 9.345 11.144 8.214", "O 0.996 3.160 9.728", "O 2.738 2.961 4.838", "O 2.109 6.358 9.978", "O 0.121 10.756 7.936", "O 5.728 6.372 8.368", "O 11.800 1.489 11.033", "O 7.201 5.848 1.679", "O 10.674 9.886 3.241", "O 6.885 9.380 8.697", "O 9.725 7.218 4.036", "O 9.755 4.454 2.208", "O 11.061 4.772 4.475", "O 11.678 6.868 2.130", "O 8.418 9.877 5.634", "O 7.487 5.151 4.604", "O 2.076 11.356 11.258", "O 5.239 4.344 6.759", "O 4.383 9.855 2.657", "O 3.309 1.076 10.438", "O 2.234 12.562 2.789", "O 7.174 3.826 9.104", "O 9.851 9.093 11.241", "O 10.578 2.202 4.969", "O 6.981 0.286 0.669", "O 12.208 12.233 0.543", "O 5.350 12.640 3.274", "O 4.378 5.511 0.030", "O 11.131 1.237 8.040", "O 7.223 10.181 2.908", "O 3.678 0.305 5.989", "O 1.436 1.804 0.289", "O 10.329 4.362 7.443", "O 8.822 8.431 1.029", "O 8.288 0.441 3.665", "O 7.968 0.885 9.500", "O 1.396 9.081 10.030", "O 1.420 8.248 7.263", "O 7.966 2.335 6.629", "O 11.850 5.257 9.800", "O 3.199 10.925 8.301", "O 6.557 7.634 3.950", "O 4.362 8.870 10.905", "O 5.621 2.547 4.696", "O 0.355 2.428 3.380", "O 6.925 10.413 12.461", "O 0.191 3.619 6.581", "O 4.401 2.452 1.735", "O 5.059 1.571 8.159", "O 2.221 4.214 1.987", "O 4.634 5.219 3.107"], "greatest_shear_stress_from_being_held_cubic_GPa": 1.1}, "network_in_r²SCAN": {"percent_of_atoms_by_their_number_of_bonds": {"In": {"4": 8, "5": 33, "6": 58}, "Ga": {"4": 75, "5": 25}, "Zn": {"3": 6, "4": 86, "5": 6, "6": 3}, "O": {"3": 36, "4": 63, "5": 1}}, "bonds'_quartiles_Å": {"In–O": [2.108, 2.168, 2.235], "Ga–O": [1.843, 1.872, 1.904], "Zn–O": [1.938, 1.978, 2.022]}, "percent_of_linked_polyhedra_that_share": {"a corner": 82, "an edge": 18, "a face": 0}, "radius_of_a_cell's_widest_void_to_the_nuclei_Å": 2.4, "Bragg_strength": 0.14, "percent_of_crystal-like_atoms": 0, "mean_Bader_charges_e": {"In": 1.93, "Ga": 1.94, "Zn": 1.3, "O": -1.29}}, "edge_states_in_HSE06": {"highest_filled": {"atoms_that_it_is_spread_over": 12, "percent_on": {"In": 2, "Ga": 1, "Zn": 17, "O": 80}}, "lowest_empty": {"atoms_that_it_is_spread_over": 142, "percent_on": {"In": 23, "Ga": 6, "Zn": 22, "O": 49}}}, "warnings_on_these_values": ["permittivities: soft_polar_mode"], "values": {"gap, in eV": {"r²SCAN": 1.1, "TASK": 2.01, "HSE06": 2.27, "HISS": 3.16, "DD-PBE0": 3.06, "DD-RSH-CAM": 3.93, "G₀W₀ on r²SCAN": 2.7}, "valence edge against a reference at the O atoms, in eV": {"r²SCAN": -10.07, "TASK": -10.55, "HSE06": -10.96, "HISS": -11.97, "DD-PBE0": -11.44, "DD-RSH-CAM": -12.35}, "conduction edge against a reference at the O atoms, in eV": {"r²SCAN": -8.97, "TASK": -8.54, "HSE06": -8.69, "HISS": -8.8, "DD-PBE0": -8.38, "DD-RSH-CAM": -8.42}, "electron's effective mass, in m₀": {"r²SCAN": 0.215, "TASK": 0.272, "HSE06": 0.246}, "optical permittivity ε∞": {"r²SCAN": 4.26, "DD-PBE0": 3.79}, "ions' part of the static permittivity": {"r²SCAN": 9.0}, "density, in g/cm³": {"r²SCAN": 6.0}, "mean In–O bond, in Å": {"r²SCAN": 2.187}, "mean Ga–O bond, in Å": {"r²SCAN": 1.883}, "mean Zn–O bond, in Å": {"r²SCAN": 1.991}, "mean number of bonds of In": {"r²SCAN": 5.5}, "mean number of bonds of Ga": {"r²SCAN": 4.25}, "mean number of bonds of Zn": {"r²SCAN": 4.06}, "mean number of bonds of O": {"r²SCAN": 3.66}}, "ageing_in_r²SCAN": {"trials": 497, "of_which_lowered_the_cell": 5, "lower_forms_taken": 4, "each_cell's_fall_in_energy_eV": [0.41], "like_trials_afterwards_at_random_sites": 24, "falls_of_over_0.04_eV_in_those": []}, "note_on_the_runs": "A run of the ageing, or of its test, holds dozens to hundreds of relaxations, of which only the longest gives the steps and atoms below. A figure in a warning there is one run's.", "run_times": ["anneals by molecular dynamics, and relaxations with a learned potential, and not DFT, 7 runs (162 atoms): 123 to 1,185 s each on one shared H100.", "r²SCAN relaxation of the atoms and the volume, in our DFT code, 2 runs (162 atoms): 39 to 40 s each on 16 vCPUs (AMD EPYC).", "r²SCAN relaxations that age the cell, in our DFT code, 2 runs (161 to 163 atoms): 211 to 1,210 s each on one H200.", "permittivities by perturbation theory, in r²SCAN and then DD-PBE0, in our DFT code (162 atoms): 164 s on one H200.", "single points in r²SCAN, TASK, HSE06, HISS, DD-PBE0, DD-RSH-CAM, with the search for lower states, in our DFT code (162 atoms): 147 s on one H200.", "G₀W₀ on r²SCAN, in our DFT code (162 atoms): 35 s on one H200.", "effective masses by perturbation theory, in r²SCAN, TASK and HSE06, in our DFT code (162 atoms): 21 s on one H200.", "r²SCAN relaxations that test the cell's ageing, in our DFT code (161 atoms): 86 s on one H200."]}